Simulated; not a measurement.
{"formula": "Hg2UCl5", "space_group": "I4/mmm", "property": "plasma frequency and Fermi velocity", "method": {"name": "r²SCAN+rVV10", "program": "The DFT code and BoltzTraP2 26.3.1", "known_error": "In our tests on 28 metals, its plasma frequencies missed the measured ones by 13% in the median and were mostly too high, most of all in the magnets Fe and FeSn, at 1.7 and 2.6 times the measured."}, "notes": ["BoltzTraP2 interpolated the bands from 574 irreducible k-points. The sums over the Fermi surface are at 300 K, without spin–orbit coupling. The plasma frequency is Drude's, unscreened. All electrons are taken to have one mean free path λ, which isn't calculated. Correlations that make electrons heavier are left out.", "In reality an actinide's 5f bands are much changed by spin–orbit coupling and by correlation, which are left out, so these figures are only a rough guide wherever those bands reach the Fermi level.", "These are the figures of the magnetic order that is given, and can change much with that order.", "The remaining notes are on the crystal's structure and ground state.", "A partly filled 5f shell has several states in r²SCAN, and a calculation can end in one that is up to 0.1 eV per atom above the lowest, with another gap and another ranking of the magnetic orders. In our tests against measurement, r²SCAN bound uranium's fluorides and chlorides too strongly, by 0.06 to 0.24 eV per atom, and most at its highest valences.", "The ground state's moments on uranium are the spins alone, without the orbital moments that spin–orbit coupling brings. The real moments on uranium, and their order, may be quite different, or they may vanish.", "r²SCAN+rVV10 can give a metal moments that are too large, or that the real one lacks, and can choose the wrong order."], "caution": "Some of these results are doubtful; see the notes after them.", "structure": {"cell": {"a": 9.548, "c": 5.47}, "sites": [["Hg", "4d", 0, 0.5, 0.25], ["U", "2a", 0, 0, 0], ["Cl", "2b", 0, 0, 0.5], ["Cl", "8h", 0.1865, 0.1865, 0]], "relaxed_in": "r²SCAN+rVV10", "starting_structure": "a calculated one from the Alexandria database"}, "values": {"plasma_frequency_eV": 2.83, "rms_fermi_velocity_1e5_m_per_s": 7.57, "resistivity_times_mean_free_path_1e-16_ohm_m2": 58.6, "lowest_plasma_frequency_eV": 0.17, "highest_plasma_frequency_eV": 4.9, "resistivity_times_mean_free_path_along_best_axis_1e-16_ohm_m2": 19.7, "resistivity_times_mean_free_path_along_worst_axis_1e-16_ohm_m2": null, "spin_polarisation_of_current_percent": -8}, "ground_state": {"method": "r²SCAN+rVV10", "program": "dft", "energy_above_hull_meV_per_atom": 88, "magnetic_order": "ferromagnetic", "kind_of_order_is_decided_in_this_method": false}, "notes_on_the_results": {"notes": ["The plasma frequency is 0.17 eV in the ab plane and 4.90 along c, with a root mean square of 2.83.", "The resistivity times λ is 5600 × 10⁻¹⁶ Ω m² in the ab plane and 19.7 along c, with a harmonic mean of 58.6. A product of over 999 isn't given as a value, since it is only rough, and the k-mesh's noise can make it far too low.", "The mean plasma frequency is 1.92 eV for the majority spin and 2.08 eV for the minority spin, which add in squares. In these sums the two spins have 0.15 and 0.02 states per eV and atom, with root-mean-square velocities of 5.50 and 15.6 × 10⁵ m/s. With one relaxation time, the current's spin polarisation is 8%, in favour of the minority spin.", "A plasma frequency under 0.2 eV may be mostly the k-mesh's noise.", "Its free electrons move almost only along one direction. Such a metal often opens a gap by a Peierls distortion, which needs a larger cell or less symmetry than the relaxation allows.", "The remaining notes are on the crystal's structure and ground state.", "The magnetic order is undecided, since the lowest states are too close to rank with confidence.", "r²SCAN puts the filled 5f levels of uranium too high and the empty ones too low, which can close a gap, and then makes its magnetic order unreliable. Such salts are usually insulators, so the real crystal may well have a gap."]}, "run_times": {"this_property": ["r²SCAN+rVV10 single point with band energies, 7 runs (8 atoms, 360 k-points, spin-polarised): from 20 s (bands at 94 k-points) to 84 s (bands at 574 k-points) on 16 vCPUs, summing to 6.0 min.", "BoltzTraP2, band interpolation and Boltzmann transport, 4 runs (8 atoms, 3 bands): from 3 s (42 irreducible k-points) to 5 s (574 irreducible k-points) on 4 vCPUs (AMD EPYC), summing to 14 s.", "Together these used 98 vCPU-minutes."]}}